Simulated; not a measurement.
{"formula": "Rb4Sc3UTe8", "space_group": "R-3m", "property": "electric field gradients and quadrupole couplings", "method": {"name": "r²SCAN+rVV10", "program": "dft", "known_error": "In our tests on 74 crystals, none a known magnet or with a U, 83 quadrupole couplings lay typically 10% from the measured ones, but small ones can be far off, and in four salts with nearly degenerate d orbitals Fe's Mössbauer splittings were mostly 1.6 to 3 times too large."}, "notes": ["The gradients are for atoms at rest. Vzz is the tensor's principal value of largest size. A coupling is the size of eQVzz/h, for the isotope's tabulated quadrupole moment Q (Stone, IAEA, INDC(NDS)-0833, 2021). A site's number counts its element's sites in the structure's order.", "Spin–orbit coupling is left out, which can move the gradients at and beside U and Te. In our tests it moved some heavy elements' by next to nothing, and Bi's in Bi₂Se₃ by over half.", "The gradients are those of the magnetic state, whose order, uneven filling of the orbitals or slight distortion can give a site a gradient or an asymmetry that the structure's symmetry forbids. Where it makes a site's atoms differ, the largest is given. An NQR line leaves out the hyperfine field of that order, which would split it.", "The remaining notes are on the crystal's structure and ground state.", "A partly filled 5f shell has several states in r²SCAN, and a calculation can end in one that is up to 0.1 eV per atom above the lowest, with another gap and another ranking of the magnetic orders.", "The ground state's moments on uranium are the spins alone, without the orbital moments that spin–orbit coupling brings. The real moments on uranium, and their order, may be quite different, or they may vanish.", "With spin–orbit coupling a gap in r²SCAN+rVV10 is usually too narrow, so it needn't be nearer the real one than the gap without.", "r²SCAN+rVV10 can choose the wrong magnetic order, or give one to a crystal that really has none."], "caution": "The crystal's structure or ground state is in some doubt; see the notes after the results.", "values": {"sites": {"Rb1": {"Vzz_1e21_V_per_m2": -4.69, "asymmetry": 0.0, "isotope": "87Rb", "quadrupole_coupling_size_MHz": 15.1, "highest_NQR_line_MHz": 7.57}, "Rb2": {"Vzz_1e21_V_per_m2": -3.96, "asymmetry": 0.11, "isotope": "87Rb", "quadrupole_coupling_size_MHz": 12.8, "highest_NQR_line_MHz": 6.4}, "Sc": {"Vzz_1e21_V_per_m2": -0.47, "asymmetry": 0.2, "Vzz_axis": "at 45° to its shortest bond (to Te)", "isotope": "45Sc", "quadrupole_coupling_size_MHz": 2.5, "highest_NQR_line_MHz": 0.533}, "U": {"Vzz_1e21_V_per_m2": null}, "Te1": {"Vzz_1e21_V_per_m2": -3.0, "asymmetry": 0.0}, "Te2": {"Vzz_1e21_V_per_m2": -9.49, "asymmetry": 0.28}}}, "structure": {"cell": {"a": 8.769, "c": 25.236}, "sites": [["Rb", "3a", 0, 0, 0], ["Rb", "9e", 0.5, 0, 0], ["Sc", "9d", 0.5, 0, 0.5], ["U", "3b", 0, 0, 0.5], ["Te", "6c", 0, 0, 0.2299], ["Te", "18h", 0.1588, 0.8412, 0.101]], "relaxed_in": "r²SCAN+rVV10", "starting_structure": "a calculated one from the Alexandria database"}, "ground_state": {"method": "r²SCAN+rVV10", "program": "dft", "energy_above_hull_meV_per_atom": 13, "magnetic_order": "ferromagnetic", "kind_of_order_is_decided_in_this_method": false}, "notes_on_the_results": {"notes": ["In 10²¹ V/m², Vzz comes out as +1.57 (asymmetry 0.00) at U. That isn't given as a value, since the f shell may be partly filled, and this calculation can't be relied on for which of its orbitals are filled.", "The remaining notes are on the crystal's structure and ground state.", "The magnetic order is undecided, since the lowest states are too close to rank with confidence.", "In r²SCAN+rVV10, a gap as narrow as this crystal's is often half the real one, or less."]}, "run_times": {"this_property": ["r²SCAN+rVV10 single point with electric field gradients (16 atoms, 98 k-points, spin-polarised): 2.1 min on 16 vCPUs (Intel Xeon)."]}}